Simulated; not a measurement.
{"formula": "Ti2Al", "space_group": "P6_3/mmc", "property": "electric field gradients and quadrupole couplings", "method": {"name": "r²SCAN", "program": "dft", "known_error": "In our tests on 74 crystals, 83 quadrupole couplings of various elements lay typically 10% from the measured ones, and within 25% four times in five, though small ones can be far off."}, "notes": ["The gradients are for atoms at rest. Vzz is the tensor's principal value of largest size. A coupling is the size of eQVzz/h, for the isotope's tabulated quadrupole moment Q (Stone, IAEA, INDC(NDS)-0833, 2021). A site's number counts its element's sites in the structure's order."], "caution": "Some of these results are doubtful; see the notes after them.", "structure": {"cell": {"a": 4.543, "c": 5.524}, "sites": [["Ti", "2a", 0, 0, 0], ["Ti", "2c", "1/3", "2/3", 0.25], ["Al", "2d", "1/3", "2/3", 0.75]], "relaxed_in": "r²SCAN", "starting_structure": "a calculated one, made by putting other elements into a structure from the Materials Project or the Crystallography Open Database and relaxing it with the learned potential PET-OMat"}, "values": {"sites": {"Ti1": {"Vzz_1e21_V_per_m2": -0.56, "asymmetry": 0.0, "isotope": "49Ti", "quadrupole_coupling_size_MHz": 3.35, "highest_NQR_line_MHz": 0.719}, "Ti2": {"Vzz_1e21_V_per_m2": 2.65, "asymmetry": 0.0, "isotope": "49Ti", "quadrupole_coupling_size_MHz": 15.8, "highest_NQR_line_MHz": 3.39}, "Al": {"Vzz_1e21_V_per_m2": 0.8, "asymmetry": 0.0, "Vzz_axis": "along c (towards a neighbouring Ti)", "isotope": "27Al", "quadrupole_coupling_size_MHz": 2.83, "highest_NQR_line_MHz": 0.85}}}, "ground_state": {"method": "r²SCAN", "program": "dft", "energy_above_hull_meV_per_atom": 5, "magnetic_order": "none"}, "notes_on_the_results": {"notes": ["By Löwdin's projections, Al's p orbital along the axis of Vzz holds 0.88 electrons, and the two across it 0.94 each on average. These counts move charge from anions to cations, so they compare only between sites with like neighbours, and to about 0.03 electron. In our tests an imbalance of under 0.2 electron followed the gradient poorly.", "At Ti1 and Ti2, a coarser mesh of k-points may change the gradient by up to a quarter, or by 0.04 × 10²¹ V/m² where it is small."]}, "run_times": {"this_property": ["r²SCAN single point with electric field gradients, 2 runs (6 atoms): 13 s (2,352 k-points) and 22 s (4,860 k-points) on 4 vCPUs (AMD EPYC).", "r²SCAN single point (6 atoms, 1,089 k-points): 9 s on 4 vCPUs (AMD EPYC).", "Together these used 2.9 vCPU-minutes."]}}